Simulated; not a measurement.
{"formula": "Na2NiMn2O6", "space_group": "C2/m", "property": "relaxed structure and formation energy", "method": {"name": "r²SCAN+U (U = 2.4 eV on Ni and 1.7 eV on Mn)", "program": "dft", "known_error": "On oxides and halides with a U in our tests, it missed measured formation enthalpies by 0.03 eV per atom and volumes by 1% on average. Its competing phases and elements may have used any of our builds. Put on one zero, their energies agreed within 0.13 meV per atom in nine of ten, but about one magnetic run in fifty ended in another state."}, "notes": ["A learned potential took the relaxation's first steps, and DFT finished it. No distortion of lower symmetry was looked for, except any that an order of spins or orbitals brings, so the crystal may be unstable against one.", "The hull is built from a list of measured and predicted phases of these elements, in the same method. Most of those were relaxed by a learned potential and then loosely by DFT, which in a few left the potential's cell as it was.", "The energies of the metals with a U, and of O₂, F₂ and Cl₂, each have a shift that is fitted to measured formation enthalpies.", "A label such as O1 counts that element's sites, in the structure's order.", "The formation energy is relative to bcc Na, Ni's fitted energy, Mn's fitted energy and O₂'s fitted energy.", "Our list of phases has no other structure of this formula, so none was compared.", "In our tests on oxides, the gap in r²SCAN with a U missed measured ones by 0.5 eV on average, and was about as often too wide as too narrow.", "r²SCAN+U can choose the wrong magnetic order, or give one to a crystal that really has none."], "caution": "Some of these results are doubtful; see the notes after them.", "values": {"formation_energy_eV_per_atom": -1.861, "energy_above_hull_meV_per_atom": 0, "band_gap_eV": 1.94, "gap_is_direct": false, "least_direct_gap_eV": 2.64, "density_g_per_cm3": 4.36, "volume_Å3_per_atom": 10.75, "magnetic_order": "ferrimagnetic", "kind_of_order_is_decided_in_this_method": false, "net_moment_μB_per_formula_unit": 4.0, "dimensions_of_bonding": 3, "is_polar": false, "nearest_neighbours_Å": {"Mn–O": 1.91, "Ni–O": 2.03, "Na–O": 2.34}, "neighbours": {"Na": "6 O (2 at 2.34, 2 at 2.37 and 2 at 2.40 Å)", "Ni": "6 O (2 at 2.03 and 4 at 2.07 Å) [NiO₆ octahedron, angles 81 to 99°]", "Mn": "6 O (2 at 1.91 and 4 at 1.92 Å) [MnO₆ octahedron, angles 81 to 96°]", "O1": "2 Mn at 1.92 Å, 1 Ni at 2.03 Å and 2 Na at 2.40 Å", "O2": "2 Mn at 1.91 and 1.92 Å, 1 Ni at 2.07 Å and 2 Na at 2.34 and 2.37 Å"}, "shortest_distances_of_other_pairs_Å": {"Na–Na": 2.81, "Ni–Mn": 2.89, "Mn–Mn": 2.89, "Na–Ni": 3.14, "Na–Mn": 3.2}, "lowest_mixture_of_other_formulas": [{"formula": "Na4Ni2Mn3O10", "space_group": "C2", "share_of_atoms": 0.691, "formation_energy_eV_per_atom": -1.828, "structure_is_from": "our own calculations"}, {"formula": "Na2Mn3O7", "space_group": "P-1", "share_of_atoms": 0.218, "formation_energy_eV_per_atom": -1.953, "structure_is_from": "the Materials Project"}, {"formula": "NiMnO3", "space_group": "R-3", "share_of_atoms": 0.091, "formation_energy_eV_per_atom": -1.655, "structure_is_from": "the Materials Project"}], "energy_above_that_mixture_meV_per_atom": -21}, "structure": {"cell": {"a": 5.001, "b": 8.756, "c": 5.623, "beta": 106.14}, "sites": [["Na", "4g", 0, 0.1607, 0], ["Ni", "2c", 0, 0, 0.5], ["Mn", "4h", 0, 0.3347, 0.5], ["O", "4i", 0.2914, 0, 0.3111], ["O", "8j", 0.2342, 0.1798, 0.689]], "relaxed_in": "r²SCAN+U (U = 2.4 eV on Ni and 1.7 eV on Mn)", "before_relaxation": {"source": "a guess, made by putting other elements into another crystal's structure, and relaxing or resizing it with learned potentials", "space_group": "C2/m", "cell": {"a": 4.958, "b": 8.681, "c": 5.641, "beta": 106.11}, "sites": [["Na", "4g", 0, 0.1617, 0], ["Ni", "2c", 0, 0, 0.5], ["Mn", "4h", 0, 0.335, 0.5], ["O", "4i", 0.2912, 0, 0.3097], ["O", "8j", 0.2344, 0.1791, 0.689]]}}, "notes_on_the_results": {"notes": ["Through its 6 O, Na shares edges with 3 Na, 2 Ni and 4 Mn, and corners with 2 Ni and 4 Mn. Through its 6 O, Ni shares edges with 4 Na and 6 Mn, and corners with 4 Na. Through its 6 O, Mn shares edges with 4 Na, 3 Ni and 3 Mn, and corners with 4 Na.", "The relaxed crystal is itself among the listed phases, one built by analogy with a form of Na₂NiRh₂O₆.", "The magnetic order is undecided, since the lowest states are too close to rank with confidence.", "The gap depends on the order: in r²SCAN+U and on the same k-points, another state, with opposed spins and no net moment, has a gap that is 0.09 eV wider.", "Occupations of the d shells' natural orbitals, out of 1 for each spin, with U = 1.7 eV on Mn and 2.4 eV on Ni: Ni, majority 1.00 × 2, 0.99 × 3 and minority 0.99 × 3, 0.18, 0.16; Mn, majority 0.99 × 3, 0.50 × 2 and minority 0.32 × 2, 0.12 × 2, 0.11.", "The band gap runs from the top of the valence bands at the zone-boundary point k = (0, 0, 0.5) in the minority spin to the bottom of the conduction bands at a point near k = (0.25, 1, 0.32) in the other. The least direct gap within one spin lies at a point near k = (0.21, 0.82, 0.31). Here k is in the reciprocal axes of the conventional cell."]}, "run_times": {"relaxation_and_ground_state": ["The learned potential PET-OMat, first guess at the structure, which DFT may not use (11 atoms): 9 s on 4 vCPUs (Intel Xeon).", "r²SCAN+U single point, 16 runs: from 8 s (11 atoms, 100 k-points, spin-polarised, light settings) to 28 s (22 atoms, 50 k-points, spin-polarised, light settings) on 4 vCPUs, summing to 4.1 min.", "r²SCAN+U single point, 8 runs (spin-polarised): from 5 s (22 atoms, 48 k-points, light settings) to 13 s (22 atoms, 180 k-points) on 16 vCPUs, summing to 70 s.", "r²SCAN+U relaxation, 3 runs (spin-polarised): from 7 s (11 atoms, 100 k-points, 5 steps) to 13 s (11 atoms, 100 k-points, 6 steps) on 16 vCPUs (AMD EPYC), summing to 31 s.", "r²SCAN+U single point with band energies, 3 runs (11 atoms, 360 k-points, spin-polarised): from 9 s (bands at 52 k-points) to 16 s (bands at 152 k-points) on 16 vCPUs (AMD EPYC), summing to 35 s.", "Together these used 53 vCPU-minutes."]}}